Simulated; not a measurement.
{"formula": "Ag2CdSiSe2S2", "space_group": "Fmm2", "property": "dielectric response", "method": {"name": "r²SCAN perturbation theory, at 0 K", "program": "dft", "known_error": "In our tests against measurements, in r²SCAN, electronic permittivities over 5, in transition metals' compounds, were typically 16% too high (12 crystals), and static ones under 20 in those compounds were 13% off (10, mostly measured at room temperature)."}, "notes": ["In our tests on crystals that have gaps under 1.5 eV and no Pb or Bi, the electronic permittivity was up to 40% off.", "The indices and the reflectance, at normal incidence, hold well below the gap and above the vibrations, and the polarisability is by Clausius and Mossotti's relation. A single permittivity is a mean over directions, and the single index and the reflectance follow from the mean electronic permittivity. The principal indices are listed lowest first, and the birefringence is their spread.", "Tensors have x along a and y in the plane of a and b, and a Born tensor is that of the atom at its site's listed position, with a row for each direction of the field.", "The listed frequencies are harmonic, at Γ and transverse, with each degenerate set given once. Stability away from Γ wasn't calculated.", "The static permittivity is for a cell that keeps its shape, so it leaves out any part from a piezoelectric strain.", "The remaining notes are on the crystal's structure and ground state.", "r²SCAN puts Cu's and Ag's filled d levels too high, so such a compound's gap is typically 0.6 to 1.1 eV too narrow, and can close."], "caution": "Some of these results are doubtful; see the notes after them.", "values": {"static_permittivity": 9.68, "electronic_permittivity": 6.48, "ionic_permittivity": 3.2, "refractive_index": 2.55, "principal_refractive_indices": [2.494, 2.557, 2.584], "birefringence": 0.091, "reflectance_below_the_gap": 0.19, "electronic_polarisability_Å3_per_formula_unit": 29.5, "static_permittivity_tensor": [[10.1, 0, 0], [0, 10.4, 0], [0, 0, 8.61]], "electronic_permittivity_tensor": [[6.22, 0, 0], [0, 6.68, 0], [0, 0, 6.54]], "born_charges_e": [{"site": "Ag", "mean": 1.13, "tensor": [[1.08, 0.07, 0], [-0.06, 1.04, 0], [0, 0, 1.28]]}, {"site": "Cd", "mean": 2.35, "tensor": [[2.68, 0, 0], [0, 2.79, 0], [0, 0, 1.59]]}, {"site": "Si", "mean": 2.85, "tensor": [[2.85, 0, 0], [0, 2.94, 0], [0, 0, 2.76]]}, {"site": "Se", "mean": -1.74, "tensor": [[-1.04, 0, 0], [0, -2.57, -0.57], [0, -0.45, -1.59]]}, {"site": "S", "mean": -2.0, "tensor": [[-2.8, 0, 0.62], [0, -1.34, 0], [0.54, 0, -1.86]]}], "infrared_active_frequencies_cm-1": [31, 31, 61, 65, 75, 123, 132, 134, 174, 188, 190, 234, 242, 253, 310, 386, 467, 468], "permittivity_that_each_adds": [0.15, 0.01, 0.01, 0.11, 0.04, 0.67, 0.39, 0.56, 0.17, 0.01, 0.14, 0.08, 0.09, 0.04, 0.02, 0.26, 0.19, 0.26], "other_optical_frequencies_cm-1": [45, 158, 261], "highest_polar_longitudinal_frequency_cm-1": 498}, "structure": {"cell": {"a": 7.944, "b": 8.165, "c": 11.811}, "sites": [["Ag", "8b", 0.25, 0.25, 0], ["Cd", "4a", 0, 0, 0.2357], ["Si", "4a", 0, 0, 0.7329], ["Se", "8c", 0, 0.2212, 0.8516], ["S", "8d", 0.2168, 0, 0.6246]], "relaxed_in": "r²SCAN", "starting_structure": "a calculated one from the Open Quantum Materials Database"}, "ground_state": {"method": "r²SCAN", "program": "dft", "energy_above_hull_meV_per_atom": 38, "magnetic_order": "none"}, "notes_on_the_results": {"notes": ["The k-mesh may be coarse for the vibrations. It wasn't refined further, since a small error in their forces would change the static permittivity by under 4%.", "The least direct gap is only 1.13 eV in r²SCAN, whose gaps are usually too narrow, so the electronic permittivity and the figures that grow with it may be too large. In our tests r²SCAN's ε∞ was 7% above measurement in GaAs, but 29% in Cu₂O, whose band edge has d states.", "Of the 3.20 that the ions add to the mean permittivity, 0.67 comes from the vibration at 123 cm⁻¹ (kinetic energy 49% Se, 32% Ag and 13% Cd), 0.56 from that at 134 cm⁻¹ (45% Se, 24% Cd and 18% Ag) and 0.39 from that at 132 cm⁻¹ (50% Ag and 34% Se). The lowest vibration that adds 0.1 or more is at 31 cm⁻¹ (52% Ag, 26% Cd and 19% Se), and adds 0.15. The polar vibrations' mean frequency, weighted by what each adds and taken over inverse squares, is 100 cm⁻¹.", "The lowest optical vibration's kinetic energy is 52% Ag, 26% Cd and 19% Se, and the highest one's 62% Si and 38% S."]}, "run_times": {"this_property": ["r²SCAN DFPT Γ-point phonons, permittivity and Born charges with their ground state (8 atoms, 128 k-points, 432-point k-mesh for the density and further k-points of its own for the field's response): 88 s on 16 vCPUs (AMD EPYC)."]}}